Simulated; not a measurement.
{"film": "amorphous In–Ga–Zn oxide (In:Ga:Zn = 10:1:1)", "defect": "an oxygen vacancy", "series": "Oxygen vacancies in amorphous In–Ga–Zn oxide (In:Ga:Zn = 10:1:1), from site to site", "method": "Plane-wave PAW DFT in our DFT code, at the one k-point (¼, ¼, ¼) and at the film's own fixed lattice. r²SCAN found the structures, with the middle of a smooth cutoff at 330 eV in the searches and then at 540 eV. HSE06, DD-PBE0 and HISS are single points at those structures, at 510 eV. DD-PBE0 has 1/ε∞ = 0.25 of exact exchange, by the film's calculated ε∞, and HISS is a double range-separated hybrid. An even number of electrons was relaxed without spin, and then tested for a lower magnetic state in r²SCAN, but in the hybrids only at saddles with a narrow gap. \"HSE06, relaxed\" is no single point, but has each structure converged again in HSE06. At each charge DFT relaxed starting structures about the site, and for a full shell that stayed there a learned potential proposed more. The lowest form at the site was taken, which needn't be the lowest in the cell. Where hops were searched, it then settled, step by step, into any lower minimum that it reaches with its electrons kept, either over less than 0.2 eV or, if that minimum is no hop away, by a way no higher than its lowest hop. Values are for the settled form unless they say otherwise. A vacancy lies at that O site of the perfect film which is left over when all O are matched to those by the least movement, so it can move while trapped electrons stay on some of the same metals. An ionised one often settles at another site, and its main level then includes that move. Annealing, which wasn't done, would let an ionised one find lower sites and the glass close up further about it, and so raise its levels. A formation energy has the Fermi level at the conduction edge, counts O from ½O₂ and H from ½H₂ at rest, and has Kumagai and Oba's correction for a charge's images. A level (q/q′) is the Fermi level at which those charges tie. Levels are counted from the same method's conduction edge in the perfect cell, with its atoms at rest, so a negative one is in the gap and a positive one in the band. That edge is at Γ, from a 2×2×2 mesh. Electrons that spread over more than a quarter of the atoms are the band's, and give no value. Atoms' shares and charges, lengths and harmonic wavenumbers are r²SCAN's. A free energy adds the ideal gas and three modes for each atom that comes or goes, and no other change in the film's vibrations or edges. To see whether the glass itself had relaxed, each full shell's form was undone, with any missing O put back in the best of up to 25 holes. A form one hop away wasn't, and may include such a gain. It's the end of one of the lowest few hops, and others may end lower. In, Ga and Zn count as bonded to O within 2.65, 2.35 and 2.5 Å, and to H within 2.45, 2.2 and 2.25. A bond to O is broken or made if it passes that by 0.15 Å on both sides. Coordinates are in Å from the O, the vacant site, the H or the middle of two H.", "film's_making": "The film is modelled by 7 cubic, periodic and stoichiometric cells of 177 atoms, with no surface and no hydrogen of their own. A learned potential cooled each from a melt, at 30 K/ps from 1,900 to 700 K, at no pressure. Most compositions were cooled more slowly, but those like this one then tend to crystallise. 1 more of this film's cells was dropped for beginning to crystallise. r²SCAN relaxed the cells to zero pressure, though a cube keeps a shear stress of about 1 GPa, and aged them: it put a vacancy (neutral, and +2) or a proton at each O, or a hydride beside each metal atom, relaxed, undid that and relaxed again, and kept any form that was over 0.04 eV lower with no O–O or metal–metal bond. A wider search can still find lower ones. A sputtered or ALD film isn't made so, and its structure may differ.", "known_errors": "At 34 sites r²SCAN's search was repeated with twice the effort and another seed. Of their 60 forms, 49 kept their energy within 0.05 eV. Seven came out lower, by up to 0.4 eV (about 30% of r²SCAN's gap), and four higher, by up to 0.75. Forms in five compositions were relaxed again in cells eight times as large, in r²SCAN at the lower cutoff and with no new search. Some bare vacancies then gave their electrons to the band, and fell by 0.4 to 1.5 eV (30% of r²SCAN's gap or more), so the small cell can hold forms that a film wouldn't. They were all three neutral ones whose filled level lay within 0.3 eV of the conduction edge, three of 13 from there to 0.7, and seven of nine at +1 within 0.6, but none of 13 deeper forms. With electrons kept at the defect, 39 levels moved by 0.05 eV (root mean square; 4% of that gap), and 81 formation energies by 0.06, but 20 others, in which more than five atoms move over 0.5 Å, by 0.18 (15%). At the same structures, 16 r²SCAN levels differed in VASP by 0.04 eV, and 40 formation energies by 0.07 (root mean squares; 3 and 5% of the gap). From each method's conduction edge, 29 levels lay on average 0.57 eV higher in r²SCAN than in the RPA with G₀W₀'s edge, and 0.40 higher in HSE06 (19 and 14% of G₀W₀'s gap). DD-PBE0's and HISS's differed from the RPA's by 2 and 5% of it (root mean squares), though their gaps are 17% wider. Where the ionised vacancy barely stays at its site, how far it settles depends on the search. ", "lab_check": "We found no measured thermodynamic level or formation energy of this defect in an amorphous film, so those and their trends with composition are unchecked. In crystalline ZnO, each method makes the vacancy deep, with no stable +1 charge, as is observed. Its filled level's depth there was 32% (1.0 eV) less than its absorption peak's energy in HSE06, which misses our bar of 0.8 eV, and 9 to 11% less in DD-PBE0 and HISS. With no bar set, 53 neutral vacancies' filled levels in amorphous InGaZnO₄ were compared with the mean optical depths of states in two sorts of transistor, which were put down to vacancies only by comparison with DFT. On average HSE06's were 17 and 31% too shallow, DD-PBE0's 36 and 13% too deep, and HISS's within 15%. HSE06's gap of amorphous InGaZnO₄ is 21% under measured ones, and DD-PBE0's and HISS's are 8 to 9% over.", "cell": {"atoms": "In60 Ga6 Zn6 O105", "side_Å": 13.35, "film's_density_g/cm³": 6.57}, "site": "cell 5, site 78 (In2GaZn), an O that was chosen at random, apart from its cell's others", "that_O_in_the_perfect_film": {"its_metals_(and_how_many_O_each_has)": "Ga at 1.84 Å (4 O), In at 2.19 Å (6 O), Zn at 2.23 Å (5 O), In at 2.27 Å (5 O)", "Bader_charge_e": -1.33, "electron's_potential_energy_over_the_mean_at_O_eV": 0.24, "atoms_within_3.5_Å_xyz": "O 0.00 0.00 0.00; Ga -1.47 -0.01 1.10; In 1.34 1.26 -1.18; Zn 1.76 -1.32 0.38; In -0.54 -1.38 -1.73; O 0.28 0.24 -2.69; O 0.51 -2.68 -0.43; O -1.72 -1.75 1.62; O -2.78 1.01 0.17; O 2.94 0.04 -0.36; O -1.49 1.05 2.59; O 1.58 -1.81 2.20; O -0.02 2.85 -1.60; O -2.55 -1.69 -1.25; O 1.88 2.76 0.32"}, "cell's_gap_eV": {"r²SCAN": 0.99, "HSE06": 2.01, "DD-PBE0": 2.7, "HISS": 2.91, "HSE06, relaxed": 2.12}, "calculated_static_permittivity_in_the_correction": 14.6, "charges": [{"charge": "+2", "starting_structures": "28, of which 3 went to another place or bonding", "has_settled_at_another_O_site": {"its_metals_(and_how_many_O_each_has)": "Zn at 1.90 Å (5 O), In at 2.13 Å (5 O), In at 2.14 Å (6 O)", "Bader_charge_e": -1.27, "electron's_potential_energy_over_the_mean_at_O_eV": 0.57}, "from_the_chosen_site_Å": 3.26, "film's_change": {"furthest_move": "O by 3.19 Å", "move_over_0.5_Å": "12 O and 4 In", "bonds_broken": "8 In–O and 1 Ga–O", "bonds_made": "8 In–O, 1 Ga–O and 1 Zn–O"}, "atoms_within_3.5_Å_xyz": "Zn 0.13 0.67 -1.56; O 0.50 2.02 0.19; O 0.40 -0.55 2.08; In -1.89 -1.52 -0.53; In 1.87 0.94 1.50; O -1.09 -0.73 -2.35; O 1.51 -0.90 -2.07; O 2.94 -0.77 0.89; O -1.56 1.85 -2.06; O -1.59 1.39 2.60; O -2.44 -1.88 1.47; O 1.35 1.83 -2.55; O -3.38 0.02 -0.56; In -1.10 2.97 1.31; O -0.67 -3.23 -1.08", "formation_energy_eV": {"r²SCAN": 1.38, "HSE06": 1.41, "DD-PBE0": 2.03, "HISS": 2.43, "HSE06, relaxed": 1.48}, "of_which_the_images'_correction_in_r²SCAN_eV": 0.27, "formation_energy_at_the_chosen_site,_before_it_settles_eV": {"r²SCAN": 1.89, "HSE06": 1.86, "DD-PBE0": 2.48, "HISS": 2.86, "HSE06, relaxed": 1.87}}, {"charge": "+1", "starting_structures": "2, of which 2 gave electrons to the conduction band", "no_form": "r²SCAN found none here, and the hybrids weren't tried."}, {"charge": "0", "starting_structures": "34, of which 22 gave electrons to the conduction band", "trapped_electrons": {"of_the_highest_filled_level": "Ga with 3 O has 21% (and gains 0.65 e), In with 4 O has 16% (and gains 0.54 e)", "closest_of_those_metals": "Ga–In at 2.76 Å, against 3.84 in the perfect film"}, "film's_change": {"furthest_move": "In by 0.90 Å", "move_over_0.5_Å": "2 In", "bonds_broken": "2 In–O", "bonds_made": "1 In–O"}, "atoms_within_3.5_Å_xyz": "In 0.75 1.07 -0.52; Ga -1.34 0.13 1.02; O 0.32 0.18 -2.41; In -0.62 -1.51 -1.84; Zn 2.12 -1.50 0.24; O 0.58 -2.57 -0.46; O 2.68 0.21 -0.22; O -1.60 -1.65 1.51; O -2.84 1.02 0.18; O -0.11 2.79 -1.51; O -1.50 1.07 2.60; O 1.72 2.80 0.45; O -2.58 -1.71 -1.24; O 1.81 -1.96 2.09", "trapped_electrons'_Kohn–Sham_level_eV": {"r²SCAN": -0.48, "HSE06": -1.03, "DD-PBE0": -1.69, "HISS": -1.58, "HSE06, relaxed": -1.1}, "formation_energy_eV": {"r²SCAN": 3.77, "HSE06": 3.45, "DD-PBE0": 3.46, "HISS": 3.8, "HSE06, relaxed": 3.44}}], "level_(+2/0)_from_the_conduction_edge_eV": {"r²SCAN": 1.19, "HSE06": 1.02, "DD-PBE0": 0.72, "HISS": 0.69, "HSE06, relaxed": 0.98}, "stable_charge_at_the_conduction_edge,_before_any_hop": {"r²SCAN": "+2", "HSE06": "+2", "DD-PBE0": "+2", "HISS": "+2", "HSE06, relaxed": "+2"}, "those_methods_agree_on_it": true, "levels_with_every_charge_at_the_chosen_site_eV": {"(+2/0)": {"r²SCAN": 0.94, "HSE06": 0.79, "DD-PBE0": 0.49, "HISS": 0.47, "HSE06, relaxed": 0.79}}, "notes": ["At charge +2, it settled further once its search was pooled with another in this cell.", "At charge 0, r²SCAN's search found a way under 0.2 eV high on which it gives electrons to the conduction band."], "note_on_the_runs": "A run of rough relaxations has up to four, with the time of all and the steps of the longest.", "run_times": ["rough r²SCAN relaxations of a search, in our DFT code, 25 runs (176 to 177 atoms): 34 to 522 s each on 8 vCPUs (AMD EPYC, Intel Xeon).", "relaxations with a learned potential, and not DFT, 2 runs (176 atoms): 7 to 8 s each on one shared H100.", "rough r²SCAN relaxations of a search, in our DFT code, 16 runs (176 to 177 atoms): 133 to 1,296 s each on 4 vCPUs (AMD EPYC, AMD EPYC 9755, Intel Xeon).", "r²SCAN relaxation and single point, in our DFT code, 5 runs (176 to 177 atoms): 196 to 248 s each on 8 vCPUs (AMD EPYC).", "single points in HSE06, DD-PBE0, HISS, with the search for lower states, in our DFT code, 3 runs (176 atoms): 40 to 58 s each on one H100.", "HSE06 relaxation and single point, in our DFT code, 3 runs (176 atoms): 24 to 28 s each on one H100.", "the molecule O₂ in each method, in our DFT code (2 atoms): 82 s on one H200.", "r²SCAN force constants by finite differences, in our DFT code (177 atoms): 614 s on 8 vCPUs (Intel Xeon).", "r²SCAN relaxation and single point, in our DFT code (177 atoms): 12 s on one H200.", "single points in HSE06, DD-PBE0, HISS, with the search for lower states, in our DFT code (177 atoms): 42 s on one H200.", "HSE06 relaxation and single point, in our DFT code (177 atoms): 22 s on one H200.", "single points in r²SCAN, HSE06, DD-PBE0, HISS, with the search for lower states, in our DFT code (177 atoms): 136 s on one H200.", "single points in HSE06, with the search for lower states, in our DFT code (177 atoms): 42 s on one H200."]}